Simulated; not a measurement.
{"formula": "C6H7N3OS", "space_group": "P-1", "property": "Bader charges", "method": {"name": "r²SCAN+rVV10, with Bader's analysis of the density", "program": "our DFT code", "known_error": "In our tests on over 100 crystals, our DFT code's and VASP's mean charges of an element differed by 0.01 e in the median, and by about 0.3 e at most, in perchlorates, where our DFT code's match a calculation with all the electrons."}, "notes": ["Sites are numbered by element in the order of the structure's list, and are given only where an element's atoms differ by 0.05 e or more.", "A Bader charge is not an oxidation state: in a salt it's usually smaller, and in an alloy it also counts how the atoms share the space.", "Our own script averages the atoms' charges, and gives any maximum of the density on a bond between two like atoms of a non-metal or metalloid to those atoms.", "The remaining notes are on the crystal's structure and ground state.", "In a crystal of molecules, the gap in r²SCAN+rVV10 was typically 35 to 45% narrower than by G₀W₀ in our tests."], "structure": {"cell": {"a": 6.814, "b": 7.404, "c": 7.681, "alpha": 89.92, "beta": 65.12, "gamma": 73.35}, "sites": [["C", "2i", -0.0147, 0.1217, 0.2319], ["C", "2i", 0.0492, 0.551, 0.7508], ["C", "2i", 0.048, 0.2693, 0.1406], ["C", "2i", 0.201, 0.5187, 0.5556], ["C", "2i", 0.2535, 0.6761, 0.4598], ["C", "2i", 0.296, 0.3158, 0.4654], ["H", "2i", -0.0059, 0.5701, 0.1833], ["H", "2i", 0.0474, -0.0232, 0.1614], ["H", "2i", 0.1689, 0.2448, -0.0103], ["H", "2i", 0.2054, 0.9621, 0.5201], ["H", "2i", 0.4133, 0.9998, 0.7114], ["H", "2i", 0.4405, 0.0361, 0.1648], ["H", "2i", 0.4936, 0.3768, 0.2002], ["O", "2i", 0.2365, 0.1905, 0.5644], ["N", "2i", 0.1588, 0.8473, 0.5788], ["N", "2i", 0.4446, 0.9181, 0.8099], ["N", "2i", 0.4496, 0.2712, 0.2796], ["S", "2i", 0.4097, 0.679, 0.2212]], "relaxed_in": "r²SCAN+rVV10", "starting_structure": "a measured one from the Crystallography Open Database"}, "values": {"mean_charges_e": {"C": 0.36, "H": 0.31, "O": -1.27, "N": -1.0, "S": -0.08}, "charges_of_unlike_sites_e": {"C1": 0.46, "C2": -0.02, "C3": 0.03, "C4": 0.0, "C5": 0.17, "C6": 1.5, "H1": 0.12, "H2": 0.15, "H3": 0.1, "H4": 0.52, "H5": 0.42, "H6": 0.39, "H7": 0.48, "N1": -1.34, "N2": -0.71, "N3": -0.94}, "mean_basin_volumes_Å3": {"C": 9.0, "H": 4.1, "O": 15.9, "N": 12.6, "S": 29.7}}, "ground_state": {"method": "r²SCAN+rVV10", "program": "our DFT code", "energy_above_hull_meV_per_atom": 210, "magnetic_order": "none"}, "notes_on_the_results": {"notes": ["The remaining notes are on the crystal's structure and ground state.", "Its volume ends 5% smaller than in the measured structure from which it began. The calculation leaves out thermal and zero-point expansion."]}, "run_times": {"this_property": ["Our DFT code, r²SCAN+rVV10 single point with Bader charges (36 atoms, 120 k-points): 23 s on 16 vCPUs (AMD EPYC)."]}}